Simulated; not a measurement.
{"material": "monolayer antimonene on Co(0001)", "family": "contacts to monolayer semiconductors", "design": {"channel": "antimonene", "contact": "Co", "face": null}, "system": "monolayer antimonene on Co(0001)", "channel": "antimonene", "contact": "Co", "contact_structure": "hcp", "contact_face": "(0001)", "method": "One unstrained sheet on a slab of the contact, relaxed in r²SCAN+rVV10 by our DFT code, with 0.1 eV of Gaussian smearing, from a structure that the learned potential PET-MAD had chosen and relaxed. The free sheet's HSE06 band edges, with spin–orbit shifts from r²SCAN in VASP, are placed by the electrostatic potential at the sheet's innermost atoms. The values are the cells' weighted mean.", "check_against_measurements": {"summary": "Against published spectra of 18 monolayers on clean conductors (such as those of Bruix et al.), hole barriers were 0.20 eV off (root mean square, and 0.64 at worst), and the change from one channel to another 0.13 eV off, while three monolayer transistors' electron barriers (Xing et al. and Liu et al.) were 0.16 to 0.63 eV under the calculated ones. The change from one contact to another is much less sure: in those spectra it was 0.23 eV off, no better than predicting no change (0.20), and in devices, mostly of thicker flakes that were calculated as one sheet, it was 0.34 eV off against 0.42, a gain that rests on one laboratory's series, with only 5 of 14 large calculated changes measured at half their size or more. One more measured contact gave no result, as its relaxation didn't settle. A later comparison, with one spectrum each of MoSSe, WSSe, PtTe₂, phosphorene, arsenene and PbI₂ (such as that of Sakano et al.), was worse: their hole barriers were 0.38 eV off (0.73 for phosphorene), and a change of channel 0.41 eV, against 0.73 for predicting none. Beyond those, only the dichalcogenides of Mo and W, PtSe₂, InSe and GaSe were compared. The other properties, the metallic compounds and most of the other contacts weren't.", "properties": {"electron barrier": {"bar": "missed, with an error of 0.23 eV in a change of contact in spectra, against 0.20 for predicting no change, though it met the bar in devices and, over all the spectra, for a change of channel", "least_change_taken_as_resolved": "0.45 eV"}, "hole barrier": {"bar": "missed, with an error of 0.23 eV in a change of contact in spectra, against 0.20 for predicting no change, though it met the bar in devices and, over all the spectra, for a change of channel", "least_change_taken_as_resolved": "0.45 eV"}}, "failed": {"a barrier's change between two contacts, against spectra": "an error in a change of 0.23 eV, against a bar of 0.40 and 0.20 for predicting no change, though it beat that against devices"}}, "limits": "This is an ideal, clean and static contact to an undoped sheet, unlike a metal that is evaporated straight onto one. The free sheet's edges are moved rigidly, which leaves out the contact's screening of the gap and the mixing of their states. Barriers read from transistors can be far lower. Only pure Fe, Co and Ni have spin, and no charge density wave is looked for, though a contact's free top layer can relax into one. The sheet can shift one thin slab's work function by up to about 0.3 eV.", "caution": "Some of these results are doubtful; see the notes after them.", "definitions": "The electron barrier is the sheet's conduction edge less the Fermi level, and the hole barrier the Fermi level less its valence edge. The spacing is between the two facing planes of atoms. The work of separation parts the two without letting either relax.", "free_sheet": {"structure": "buckled honeycomb", "lattice_A": [4.071, 4.071], "ionisation_energy_eV": 4.9, "electron_affinity_eV": 3.431}, "values": {"electron_barrier_eV": 0.778, "hole_barrier_eV": 0.692, "work_function_of_slab_underside_eV": 5.067, "vacuum_level_change_on_adding_sheet_eV": -0.764, "rigid_work_of_separation_J_per_m2": 1.458, "spacing_between_outer_planes_A": 2.376}, "cells": [{"contact_thickness": "5 planes", "contact_strains": [0.0029, 0.0029], "area_A2": 100.45, "weight": 0.5, "values": {"electron_barrier_eV": 0.789, "hole_barrier_eV": 0.68, "work_function_of_slab_underside_eV": 5.071, "vacuum_level_change_on_adding_sheet_eV": -0.76, "rigid_work_of_separation_J_per_m2": 1.446, "spacing_between_outer_planes_A": 2.377}, "largest_force_eV_per_A": 0.021, "structure_from_learned_potential": {"cell_A": [[-2.035, 10.576, 0.0], [-8.141, -7.051, 0.0], [0.0, 0.0, 25.664]], "symbols": ["Sb", "Sb", "Sb", "Sb", "Sb", "Sb", "Sb", "Sb", "Sb", "Sb", "Sb", "Sb", "Sb", "Sb", "Co", "Co", "Co", "Co", "Co", "Co", "Co", "Co", "Co", "Co", "Co", "Co", "Co", "Co", "Co", "Co", "Co", "Co", "Co", "Co", "Co", "Co", "Co", "Co", "Co", "Co", "Co", "Co", "Co", "Co", "Co", "Co", "Co", "Co", "Co", "Co", "Co", "Co", "Co", "Co", "Co", "Co", "Co", "Co", "Co", "Co", "Co", "Co", "Co", "Co", "Co", "Co", "Co", "Co", "Co", "Co", "Co", "Co", "Co", "Co", "Co", "Co", "Co", "Co", "Co", "Co", "Co", "Co", "Co", "Co", "Co", "Co", "Co", "Co", "Co", "Co", "Co", "Co", "Co", "Co", "Co", "Co", "Co", "Co", "Co", "Co", "Co", "Co", "Co", "Co", "Co", "Co", "Co", "Co", "Co"], "positions_A": [[-7.882, 5.28, 16.885], [-5.85, 6.331, 18.664], [-10.0, 8.693, 16.897], [-7.88, 9.768, 18.588], [-5.756, 8.625, 16.878], [-3.819, 9.842, 18.648], [-7.838, 12.112, 16.872], [-5.881, 13.384, 18.649], [-1.75, 8.727, 16.893], [0.326, 9.885, 18.549], [-3.82, 12.211, 17.043], [-1.769, 13.398, 18.647], [-5.964, 15.667, 16.876], [-3.896, 16.924, 18.582], [-7.597, -4.65, 14.658], [-5.257, -3.91, 14.679], [-7.065, -2.236, 14.641], [-8.88, -0.563, 14.674], [-4.722, -1.478, 14.648], [-6.535, 0.196, 14.674], [-8.364, 1.849, 14.673], [-2.366, -0.744, 14.662], [-4.183, 0.931, 14.672], [-5.994, 2.607, 14.643], [-7.822, 4.252, 14.642], [-0.001, -0.008, 14.665], [-1.819, 1.669, 14.651], [-3.634, 3.351, 14.664], [-5.445, 5.006, 14.677], [-1.275, 4.083, 14.667], [-3.092, 5.758, 14.644], [-4.932, 7.432, 14.676], [-2.579, 8.164, 14.643], [-8.034, -3.278, 12.77], [-5.678, -2.536, 12.77], [-7.498, -0.866, 12.77], [-9.32, 0.804, 12.77], [-5.142, -0.124, 12.77], [-6.963, 1.546, 12.77], [-8.784, 3.216, 12.77], [-2.785, 0.618, 12.77], [-4.606, 2.288, 12.77], [-6.427, 3.958, 12.77], [-6.213, -4.948, 12.77], [-0.428, 1.361, 12.77], [-2.25, 3.03, 12.77], [-4.071, 4.7, 12.77], [-5.892, 6.37, 12.77], [-1.714, 5.442, 12.77], [-3.535, 7.112, 12.77], [-3.321, -1.794, 12.77], [-2.999, 9.524, 12.77], [-7.606, -4.638, 10.824], [-5.249, -3.896, 10.824], [-7.07, -2.226, 10.824], [-8.891, -0.557, 10.824], [-4.713, -1.484, 10.824], [-6.534, 0.186, 10.824], [-8.356, 1.855, 10.824], [-2.357, -0.742, 10.824], [-4.178, 0.928, 10.824], [-5.999, 2.598, 10.824], [-7.82, 4.267, 10.824], [0.0, 0.0, 10.824], [-1.821, 1.67, 10.824], [-3.642, 3.34, 10.824], [-5.463, 5.01, 10.824], [-1.286, 4.082, 10.824], [-3.106, 5.752, 10.824], [-4.928, 7.422, 10.824], [-2.571, 8.164, 10.824], [-8.034, -3.278, 8.881], [-5.678, -2.536, 8.881], [-7.498, -0.866, 8.881], [-9.32, 0.804, 8.881], [-5.142, -0.124, 8.881], [-6.963, 1.546, 8.881], [-8.784, 3.216, 8.881], [-2.785, 0.618, 8.881], [-4.606, 2.288, 8.881], [-6.427, 3.958, 8.881], [-6.213, -4.948, 8.881], [-0.428, 1.361, 8.881], [-2.25, 3.03, 8.881], [-4.071, 4.7, 8.881], [-5.892, 6.37, 8.881], [-1.714, 5.442, 8.881], [-3.535, 7.112, 8.881], [-3.321, -1.794, 8.881], [-2.999, 9.524, 8.881], [-7.606, -4.638, 7.0], [-5.249, -3.896, 7.0], [-7.07, -2.226, 7.0], [-8.891, -0.557, 7.0], [-4.713, -1.484, 7.0], [-6.534, 0.186, 7.0], [-8.356, 1.855, 7.0], [-2.357, -0.742, 7.0], [-4.178, 0.928, 7.0], [-5.999, 2.598, 7.0], [-7.82, 4.267, 7.0], [0.0, 0.0, 7.0], [-1.821, 1.67, 7.0], [-3.642, 3.34, 7.0], [-5.463, 5.01, 7.0], [-1.286, 4.082, 7.0], [-3.106, 5.752, 7.0], [-4.928, 7.422, 7.0], [-2.571, 8.164, 7.0]]}, "structure_after_dft": {"cell_A": [[-2.035, 10.576, 0.0], [-8.141, -7.051, 0.0], [0.0, 0.0, 25.664]], "symbols": ["Sb", "Sb", "Sb", "Sb", "Sb", "Sb", "Sb", "Sb", "Sb", "Sb", "Sb", "Sb", "Sb", "Sb", "Co", "Co", "Co", "Co", "Co", "Co", "Co", "Co", "Co", "Co", "Co", "Co", "Co", "Co", "Co", "Co", "Co", "Co", "Co", "Co", "Co", "Co", "Co", "Co", "Co", "Co", "Co", "Co", "Co", "Co", "Co", "Co", "Co", "Co", "Co", "Co", "Co", "Co", "Co", "Co", "Co", "Co", "Co", "Co", "Co", "Co", "Co", "Co", "Co", "Co", "Co", "Co", "Co", "Co", "Co", "Co", "Co", "Co", "Co", "Co", "Co", "Co", "Co", "Co", "Co", "Co", "Co", "Co", "Co", "Co", "Co", "Co", "Co", "Co", "Co", "Co", "Co", "Co", "Co", "Co", "Co", "Co", "Co", "Co", "Co", "Co", "Co", "Co", "Co", "Co", "Co", "Co", "Co", "Co", "Co"], "positions_A": [[-7.886, 5.129, 17.146], [-5.849, 6.316, 18.78], [-9.906, 8.646, 17.144], [-7.892, 9.869, 18.807], [-5.849, 8.667, 17.125], [-3.83, 9.823, 18.831], [-7.872, 12.199, 17.119], [-5.868, 13.392, 18.832], [-1.792, 8.674, 17.129], [0.248, 9.801, 18.809], [-3.815, 12.196, 17.24], [-1.75, 13.357, 18.843], [-5.84, 15.72, 17.134], [-3.772, 16.899, 18.8], [-7.6, -4.642, 14.755], [-5.248, -3.878, 14.793], [-7.071, -2.222, 14.762], [-8.889, -0.554, 14.779], [-4.709, -1.495, 14.762], [-6.534, 0.186, 14.782], [-8.353, 1.855, 14.781], [-2.366, -0.743, 14.759], [-4.185, 0.925, 14.776], [-6.002, 2.598, 14.763], [-7.812, 4.28, 14.761], [0.006, -0.006, 14.77], [-1.821, 1.668, 14.77], [-3.642, 3.346, 14.761], [-5.476, 5.0, 14.792], [-1.287, 4.088, 14.769], [-3.12, 5.755, 14.761], [-4.911, 7.416, 14.793], [-2.569, 8.16, 14.762], [-8.034, -3.278, 12.821], [-5.678, -2.536, 12.821], [-7.498, -0.866, 12.821], [-9.32, 0.804, 12.821], [-5.142, -0.124, 12.821], [-6.963, 1.546, 12.821], [-8.784, 3.216, 12.821], [-2.785, 0.618, 12.821], [-4.606, 2.288, 12.821], [-6.427, 3.958, 12.821], [-6.213, -4.948, 12.821], [-0.428, 1.361, 12.821], [-2.25, 3.03, 12.821], [-4.071, 4.7, 12.821], [-5.892, 6.37, 12.821], [-1.714, 5.442, 12.821], [-3.535, 7.112, 12.821], [-3.321, -1.794, 12.821], [-2.999, 9.524, 12.821], [-7.606, -4.638, 10.797], [-5.249, -3.896, 10.797], [-7.07, -2.226, 10.797], [-8.891, -0.557, 10.797], [-4.713, -1.484, 10.797], [-6.534, 0.186, 10.797], [-8.356, 1.855, 10.797], [-2.357, -0.742, 10.797], [-4.178, 0.928, 10.797], [-5.999, 2.598, 10.797], [-7.82, 4.267, 10.797], [0.0, 0.0, 10.797], [-1.821, 1.67, 10.797], [-3.642, 3.34, 10.797], [-5.463, 5.01, 10.797], [-1.286, 4.082, 10.797], [-3.106, 5.752, 10.797], [-4.928, 7.422, 10.797], [-2.571, 8.164, 10.797], [-8.034, -3.278, 8.773], [-5.678, -2.536, 8.773], [-7.498, -0.866, 8.773], [-9.32, 0.804, 8.773], [-5.142, -0.124, 8.773], [-6.963, 1.546, 8.773], [-8.784, 3.216, 8.773], [-2.785, 0.618, 8.773], [-4.606, 2.288, 8.773], [-6.427, 3.958, 8.773], [-6.213, -4.948, 8.773], [-0.428, 1.361, 8.773], [-2.25, 3.03, 8.773], [-4.071, 4.7, 8.773], [-5.892, 6.37, 8.773], [-1.714, 5.442, 8.773], [-3.535, 7.112, 8.773], [-3.321, -1.794, 8.773], [-2.999, 9.524, 8.773], [-7.606, -4.638, 6.84], [-5.249, -3.896, 6.84], [-7.07, -2.226, 6.84], [-8.891, -0.557, 6.84], [-4.713, -1.484, 6.84], [-6.534, 0.186, 6.84], [-8.356, 1.855, 6.84], [-2.357, -0.742, 6.84], [-4.178, 0.928, 6.84], [-5.999, 2.598, 6.84], [-7.82, 4.267, 6.84], [0.0, 0.0, 6.84], [-1.821, 1.67, 6.84], [-3.642, 3.34, 6.84], [-5.463, 5.01, 6.84], [-1.286, 4.082, 6.84], [-3.106, 5.752, 6.84], [-4.928, 7.422, 6.84], [-2.571, 8.164, 6.84]]}}, {"contact_thickness": "6 planes", "contact_strains": [0.0029, 0.0029], "area_A2": 100.45, "weight": 0.5, "values": {"electron_barrier_eV": 0.766, "hole_barrier_eV": 0.703, "work_function_of_slab_underside_eV": 5.063, "vacuum_level_change_on_adding_sheet_eV": -0.769, "rigid_work_of_separation_J_per_m2": 1.47, "spacing_between_outer_planes_A": 2.375}, "largest_force_eV_per_A": 0.088, "structure_from_learned_potential": {"cell_A": [[-2.035, 10.576, 0.0], [-8.141, -7.051, 0.0], [0.0, 0.0, 27.596]], "symbols": ["Sb", "Sb", "Sb", "Sb", "Sb", "Sb", "Sb", "Sb", "Sb", "Sb", "Sb", "Sb", "Sb", "Sb", "Co", "Co", "Co", "Co", "Co", "Co", "Co", "Co", "Co", "Co", "Co", "Co", "Co", "Co", "Co", "Co", "Co", "Co", "Co", "Co", "Co", "Co", "Co", "Co", "Co", "Co", "Co", "Co", "Co", "Co", "Co", "Co", "Co", "Co", "Co", "Co", "Co", "Co", "Co", "Co", "Co", "Co", "Co", "Co", "Co", "Co", "Co", "Co", "Co", "Co", "Co", "Co", "Co", "Co", "Co", "Co", "Co", "Co", "Co", "Co", "Co", "Co", "Co", "Co", "Co", "Co", "Co", "Co", "Co", "Co", "Co", "Co", "Co", "Co", "Co", "Co", "Co", "Co", "Co", "Co", "Co", "Co", "Co", "Co", "Co", "Co", "Co", "Co", "Co", "Co", "Co", "Co", "Co", "Co", "Co", "Co", "Co", "Co", "Co", "Co", "Co", "Co", "Co", "Co", "Co", "Co", "Co", "Co", "Co", "Co", "Co", "Co", "Co", "Co"], "positions_A": [[-15.183, -1.441, 18.8], [-13.242, -0.158, 20.586], [-17.268, 2.31, 18.825], [-15.237, 3.375, 20.596], [-13.324, 2.122, 18.811], [-11.241, 3.374, 20.502], [-15.145, 5.67, 18.807], [-13.203, 6.879, 20.581], [-9.188, 2.199, 18.843], [-7.081, 3.28, 20.539], [-11.137, 5.761, 18.823], [-9.052, 6.912, 20.481], [-13.209, 9.252, 18.981], [-11.154, 10.429, 20.589], [-7.613, -4.646, 16.608], [-5.245, -3.885, 16.578], [-7.073, -2.24, 16.578], [-8.883, -0.569, 16.592], [-4.695, -1.487, 16.612], [-6.543, 0.171, 16.615], [-8.351, 1.846, 16.575], [-2.341, -0.736, 16.576], [-4.182, 0.938, 16.61], [-6.007, 2.603, 16.585], [-7.821, 4.278, 16.61], [0.012, -0.009, 16.609], [-1.829, 1.669, 16.579], [-3.652, 3.337, 16.599], [-5.469, 5.015, 16.609], [-1.286, 4.073, 16.6], [-3.103, 5.751, 16.588], [-4.919, 7.434, 16.6], [-2.56, 8.163, 16.599], [-8.034, -3.278, 14.705], [-5.678, -2.536, 14.705], [-7.498, -0.866, 14.705], [-9.32, 0.804, 14.705], [-5.142, -0.124, 14.705], [-6.963, 1.546, 14.705], [-8.784, 3.216, 14.705], [-2.785, 0.618, 14.705], [-4.606, 2.288, 14.705], [-6.427, 3.958, 14.705], [-6.213, -4.948, 14.705], [-0.428, 1.361, 14.705], [-2.25, 3.03, 14.705], [-4.071, 4.7, 14.705], [-5.892, 6.37, 14.705], [-1.714, 5.442, 14.705], [-3.535, 7.112, 14.705], [-3.321, -1.794, 14.705], [-2.999, 9.524, 14.705], [-7.606, -4.638, 12.759], [-5.249, -3.896, 12.759], [-7.07, -2.226, 12.759], [-8.891, -0.557, 12.759], [-4.713, -1.484, 12.759], [-6.534, 0.186, 12.759], [-8.356, 1.855, 12.759], [-2.357, -0.742, 12.759], [-4.178, 0.928, 12.759], [-5.999, 2.598, 12.759], [-7.82, 4.267, 12.759], [0.0, 0.0, 12.759], [-1.821, 1.67, 12.759], [-3.642, 3.34, 12.759], [-5.463, 5.01, 12.759], [-1.286, 4.082, 12.759], [-3.106, 5.752, 12.759], [-4.928, 7.422, 12.759], [-2.571, 8.164, 12.759], [-8.034, -3.278, 10.824], [-5.678, -2.536, 10.824], [-7.498, -0.866, 10.824], [-9.32, 0.804, 10.824], [-5.142, -0.124, 10.824], [-6.963, 1.546, 10.824], [-8.784, 3.216, 10.824], [-2.785, 0.618, 10.824], [-4.606, 2.288, 10.824], [-6.427, 3.958, 10.824], [-6.213, -4.948, 10.824], [-0.428, 1.361, 10.824], [-2.25, 3.03, 10.824], [-4.071, 4.7, 10.824], [-5.892, 6.37, 10.824], [-1.714, 5.442, 10.824], [-3.535, 7.112, 10.824], [-3.321, -1.794, 10.824], [-2.999, 9.524, 10.824], [-7.606, -4.638, 8.881], [-5.249, -3.896, 8.881], [-7.07, -2.226, 8.881], [-8.891, -0.557, 8.881], [-4.713, -1.484, 8.881], [-6.534, 0.186, 8.881], [-8.356, 1.855, 8.881], [-2.357, -0.742, 8.881], [-4.178, 0.928, 8.881], [-5.999, 2.598, 8.881], [-7.82, 4.267, 8.881], [0.0, 0.0, 8.881], [-1.821, 1.67, 8.881], [-3.642, 3.34, 8.881], [-5.463, 5.01, 8.881], [-1.286, 4.082, 8.881], [-3.106, 5.752, 8.881], [-4.928, 7.422, 8.881], [-2.571, 8.164, 8.881], [-8.034, -3.278, 7.0], [-5.678, -2.536, 7.0], [-7.498, -0.866, 7.0], [-9.32, 0.804, 7.0], [-5.142, -0.124, 7.0], [-6.963, 1.546, 7.0], [-8.784, 3.216, 7.0], [-2.785, 0.618, 7.0], [-4.606, 2.288, 7.0], [-6.427, 3.958, 7.0], [-6.213, -4.948, 7.0], [-0.428, 1.361, 7.0], [-2.25, 3.03, 7.0], [-4.071, 4.7, 7.0], [-5.892, 6.37, 7.0], [-1.714, 5.442, 7.0], [-3.535, 7.112, 7.0], [-3.321, -1.794, 7.0], [-2.999, 9.524, 7.0]]}, "structure_after_dft": {"cell_A": [[-2.035, 10.576, 0.0], [-8.141, -7.051, 0.0], [0.0, 0.0, 27.596]], "symbols": ["Sb", "Sb", "Sb", "Sb", "Sb", "Sb", "Sb", "Sb", "Sb", "Sb", "Sb", "Sb", "Sb", "Sb", "Co", "Co", "Co", "Co", "Co", "Co", "Co", "Co", "Co", "Co", "Co", "Co", "Co", "Co", "Co", "Co", "Co", "Co", "Co", "Co", "Co", "Co", "Co", "Co", "Co", "Co", "Co", "Co", "Co", "Co", "Co", "Co", "Co", "Co", "Co", "Co", "Co", "Co", "Co", "Co", "Co", "Co", "Co", "Co", "Co", "Co", "Co", "Co", "Co", "Co", "Co", "Co", "Co", "Co", "Co", "Co", "Co", "Co", "Co", "Co", "Co", "Co", "Co", "Co", "Co", "Co", "Co", "Co", "Co", "Co", "Co", "Co", "Co", "Co", "Co", "Co", "Co", "Co", "Co", "Co", "Co", "Co", "Co", "Co", "Co", "Co", "Co", "Co", "Co", "Co", "Co", "Co", "Co", "Co", "Co", "Co", "Co", "Co", "Co", "Co", "Co", "Co", "Co", "Co", "Co", "Co", "Co", "Co", "Co", "Co", "Co", "Co", "Co", "Co"], "positions_A": [[-15.191, -1.361, 19.091], [-13.208, -0.147, 20.825], [-17.275, 2.192, 19.117], [-15.229, 3.347, 20.766], [-13.202, 2.164, 19.112], [-11.156, 3.361, 20.768], [-15.224, 5.691, 19.097], [-13.222, 6.863, 20.811], [-9.127, 2.163, 19.126], [-7.088, 3.354, 20.776], [-11.179, 5.72, 19.101], [-9.108, 6.853, 20.751], [-13.199, 9.235, 19.218], [-11.14, 10.397, 20.828], [-7.606, -4.643, 16.756], [-5.253, -3.897, 16.742], [-7.064, -2.22, 16.742], [-8.887, -0.562, 16.74], [-4.724, -1.494, 16.758], [-6.535, 0.201, 16.76], [-8.356, 1.858, 16.741], [-2.366, -0.737, 16.742], [-4.162, 0.928, 16.761], [-5.997, 2.588, 16.743], [-7.822, 4.27, 16.756], [0.006, 0.003, 16.755], [-1.821, 1.666, 16.741], [-3.652, 3.34, 16.743], [-5.468, 5.007, 16.752], [-1.281, 4.074, 16.746], [-3.106, 5.75, 16.748], [-4.928, 7.428, 16.744], [-2.571, 8.169, 16.743], [-8.034, -3.278, 14.814], [-5.678, -2.536, 14.814], [-7.498, -0.866, 14.814], [-9.32, 0.804, 14.814], [-5.142, -0.124, 14.814], [-6.963, 1.546, 14.814], [-8.784, 3.216, 14.814], [-2.785, 0.618, 14.814], [-4.606, 2.288, 14.814], [-6.427, 3.958, 14.814], [-6.213, -4.948, 14.814], [-0.428, 1.361, 14.814], [-2.25, 3.03, 14.814], [-4.071, 4.7, 14.814], [-5.892, 6.37, 14.814], [-1.714, 5.442, 14.814], [-3.535, 7.112, 14.814], [-3.321, -1.794, 14.814], [-2.999, 9.524, 14.814], [-7.606, -4.638, 12.741], [-5.249, -3.896, 12.741], [-7.07, -2.226, 12.741], [-8.891, -0.557, 12.741], [-4.713, -1.484, 12.741], [-6.534, 0.186, 12.741], [-8.356, 1.855, 12.741], [-2.357, -0.742, 12.741], [-4.178, 0.928, 12.741], [-5.999, 2.598, 12.741], [-7.82, 4.267, 12.741], [0.0, 0.0, 12.741], [-1.821, 1.67, 12.741], [-3.642, 3.34, 12.741], [-5.463, 5.01, 12.741], [-1.286, 4.082, 12.741], [-3.106, 5.752, 12.741], [-4.928, 7.422, 12.741], [-2.571, 8.164, 12.741], [-8.034, -3.278, 10.784], [-5.678, -2.536, 10.784], [-7.498, -0.866, 10.784], [-9.32, 0.804, 10.784], [-5.142, -0.124, 10.784], [-6.963, 1.546, 10.784], [-8.784, 3.216, 10.784], [-2.785, 0.618, 10.784], [-4.606, 2.288, 10.784], [-6.427, 3.958, 10.784], [-6.213, -4.948, 10.784], [-0.428, 1.361, 10.784], [-2.25, 3.03, 10.784], [-4.071, 4.7, 10.784], [-5.892, 6.37, 10.784], [-1.714, 5.442, 10.784], [-3.535, 7.112, 10.784], [-3.321, -1.794, 10.784], [-2.999, 9.524, 10.784], [-7.606, -4.638, 8.717], [-5.249, -3.896, 8.717], [-7.07, -2.226, 8.717], [-8.891, -0.557, 8.717], [-4.713, -1.484, 8.717], [-6.534, 0.186, 8.717], [-8.356, 1.855, 8.717], [-2.357, -0.742, 8.717], [-4.178, 0.928, 8.717], [-5.999, 2.598, 8.717], [-7.82, 4.267, 8.717], [0.0, 0.0, 8.717], [-1.821, 1.67, 8.717], [-3.642, 3.34, 8.717], [-5.463, 5.01, 8.717], [-1.286, 4.082, 8.717], [-3.106, 5.752, 8.717], [-4.928, 7.422, 8.717], [-2.571, 8.164, 8.717], [-8.034, -3.278, 6.798], [-5.678, -2.536, 6.798], [-7.498, -0.866, 6.798], [-9.32, 0.804, 6.798], [-5.142, -0.124, 6.798], [-6.963, 1.546, 6.798], [-8.784, 3.216, 6.798], [-2.785, 0.618, 6.798], [-4.606, 2.288, 6.798], [-6.427, 3.958, 6.798], [-6.213, -4.948, 6.798], [-0.428, 1.361, 6.798], [-2.25, 3.03, 6.798], [-4.071, 4.7, 6.798], [-5.892, 6.37, 6.798], [-1.714, 5.442, 6.798], [-3.535, 7.112, 6.798], [-3.321, -1.794, 6.798], [-2.999, 9.524, 6.798]]}}], "notes_on_the_results": {"notes": ["the sheet is chemically bound, by over 1 J/m², so mixed states may lie in its gap, and the barriers only say where the free sheet's edges would lie"]}, "run_times": ["starting structure from the learned potential PET-MAD, 2 runs (109 to 128 atoms): 81 to 89 s each on 16 vCPUs (AMD EPYC, Intel Xeon).", "r²SCAN+rVV10 relaxation in our DFT code, 2 runs (109 to 128 atoms): 2,117 to 6,402 s each on 60 vCPUs (AMD EPYC, Intel Xeon).", "r²SCAN+rVV10 single point in our DFT code, 2 runs (109 to 128 atoms): 5,048 to 13,265 s each on 60 vCPUs (Intel Xeon).", "r²SCAN+rVV10 single points on the whole and its two parts in our DFT code, 2 runs (109 to 128 atoms): 1,334 to 1,385 s each on 60 vCPUs (AMD EPYC)."]}